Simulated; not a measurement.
{"formula": "RbLa2Br6", "space_group": "C2/m", "property": "refractive index and optical absorption", "method": {"name": "r²SCAN+rVV10 by independent particles, moved to HSE06's gap, without excitons, local fields, phonons or spin–orbit coupling", "program": "dft", "known_error": "We have no test on magnets, and in our tests on 54 other crystals with direct gaps over 1.2 eV, it missed the refractive index measured below the gap by 3% on average."}, "notes": ["The onsets share the error of HSE06's gap. We have no test on such magnets, and in our tests on 44 magnetic insulators of 3d metals HSE06 missed the measured gap by 0.7 eV on average.", "The remaining notes are on the crystal's structure and ground state.", "r²SCAN+rVV10 can choose the wrong magnetic order, or give one to a crystal that really has none."], "caution": "The crystal's structure or ground state is in some doubt; see the notes after the results.", "structure": {"cell": {"a": 7.139, "b": 10.198, "c": 8.294, "beta": 100.42}, "sites": [["Rb", "2a", 0, 0, 0], ["La", "4h", 0, 0.2526, 0.5], ["Br", "4i", 0.2276, 0, 0.4009], ["Br", "8j", 0.1905, 0.317, 0.2128]], "relaxed_in": "r²SCAN+rVV10", "starting_structure": "a calculated one from the Alexandria database"}, "values": {"refractive_index_at_long_wavelengths": 2.69, "electronic_permittivity": 7.22, "refractive_index_at_589_nm": 1.98, "refractive_index_at_589_nm_by_polarisation": {"at 7° from b": 1.91, "nearly perpendicular to the ab plane": 1.97, "at 7° from a": 2.06}, "birefringence_at_long_wavelengths": 1.665, "birefringence_at_589_nm": 0.149, "abbe_number": null, "onset_of_direct_absorption_at_1_per_μm_eV": 0.91, "onset_above_band_gap_eV": 0.24, "onset_of_direct_absorption_at_10_per_μm_eV": 0.91, "direct_absorption_at_589_nm_per_μm": 3.1, "efficiency_of_an_ideal_solar_cell_0.5_μm_thick_by_direct_absorption_percent": 17.9}, "ground_state": {"method": "r²SCAN+rVV10", "program": "dft", "energy_above_hull_meV_per_atom": 43, "magnetic_order": "antiferromagnetic"}, "notes_on_the_results": {"notes": ["Every transition is moved up by 0.22 eV, which makes the least direct gap 0.91 eV, as in HSE06. The band gap in HSE06 is 0.67 eV, and without phonons nothing is absorbed between the two.", "The transition across r²SCAN+rVV10's least direct gap is allowed: its Kane energy 2|p|²/m is 1.10 eV, as a mean over polarisations.", "Some polarisation reaches 1 per μm at 0.91 eV, and at 1.84 eV all of them do, a spread of 0.93 eV. The first polarisation lies along a and the last nearly perpendicular to the ab plane, 87° apart.", "Up to 8 eV, the mean ε₂, smoothed by 0.1 eV, has peaks of 14 at 1.0 eV, 1.2 at 2.5 eV and 6.3 at 7.1 eV.", "Light of 589 nm lies above the direct gap, so the index there is the real part of a complex one, which we haven't tested and which can change fast with the wavelength. The mean index doesn't rise from 656 nm to 486, where it is 1.84 and 1.83, so it has no Abbe number.", "Sunlight (AM1.5G) offers 61.1 mA/cm² above the band gap of 0.67 eV, of which a film 500 nm thick on a mirror, with no reflection at its front, absorbs 50.3 by direct transitions. With only the radiative loss of a perfect absorber with that gap, a film's efficiency would be 17.9%.", "In a magnet one shift for all transitions is crude, and those within an ion's own shell, which colour many such crystals, are missing. Its magnetic order, with its orbitals, has less symmetry than the given structure, and so adds to any difference between polarisations. Domains, or warmth, would average that part out. r²SCAN+rVV10 misplaces the f levels of La, so the transitions from or to them are unreliable.", "The remaining notes are on the crystal's structure and ground state.", "In its magnetic order, a distortion strains the crystal by up to 0.3% and shifts atoms by up to 0.03 Å, which is averaged out in the structure that is given.", "In r²SCAN+rVV10, a gap as narrow as this crystal's is often half the real one, or less."]}, "run_times": {"this_property": ["HSE06 single point with band energies (18 atoms, 18 k-points, bands at 8 k-points, spin-polarised): 77 s on 32 vCPUs (Intel Xeon).", "r²SCAN+rVV10 single point with independent-particle optics (18 atoms, 72 k-points, 36-point k-mesh for the optics, 223 bands, k·p interpolation between the k-points, spin-polarised): 3.2 min on 16 vCPUs (Intel Xeon).", "r²SCAN+rVV10 single point with independent-particle optics (18 atoms, 72 k-points, 1 k-point for the optics, 78 empty bands, spin-polarised): 2.5 min on 16 vCPUs (Intel Xeon).", "Together these used 2.2 vCPU-hours."]}}